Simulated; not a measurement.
{"material": "amorphous As₃₉Se₆₁", "family": "infrared chalcogenide glasses", "design": {"base": "Se", "second": "As", "second_percent": 39, "third": null, "third_percent": 0, "fourth": null, "fourth_percent": 0}, "nominal_atomic_percent": {"As": 39.0, "Se": 61.0}, "method": "One cell of this glass, which learned potentials quenched from the melt and DFT then relaxed. One cell's values scatter about the glass's. The melts were cooled under a load, which was chosen to bring six trial glasses near their measured densities. So fast a quench leaves more disorder than a real glass has, and the composition may really crystallise or unmix. The cells were relaxed in r²SCAN+rVV10 at one k-point, without spin, first by VASP and then more tightly by our DFT code, which moved this cell's atoms by up to 0.99 Å. The density, the neighbours, the spectrum and HSE06's levels are our DFT code's, of the cells as it left them. The moduli, the formation energy and any dielectric constant are VASP's, of the cells as VASP had left them. A cell counts as relaxed if no force is over 0.15 eV/Å. A learned potential proposes how the ions follow a strain or a field, and directions in which it slides are pinned. That can leave one cell's modulus a fifth too high. The moduli are Voigt's averages, an upper bound. Neighbours are counted within 0.4 Å of the sum of their covalent radii but not across four-membered rings, and their means are over the atoms. The mean bond length averages each kind of bond's median. The formation energy is from the elements' crystals and molecules, whose runs had their own cutoff and k-meshes, with no correction. The electrons' responses are plain r²SCAN's. The spectrum is our DFT code's, of independent electrons on a 2×2×2 mesh, with the empty bands raised by HSE06's shift. Tauc's line is fitted where α is 100,000 to 400,000 per cm. The index is at 1550 nm, from that spectrum alone. The index leaves out the defects' absorption, below the Tauc gap or under 0.25 eV in r²SCAN. From that cut up to the foot of the range of Tauc's fit, or to 0.2 eV above the cut if that is higher, ε₂ is capped by a curve of Tauc's form, (1 − cut/E)², which is scaled to meet the spectrum there, so that ε₂ falls to zero with no step. That shape is a choice. The cut, and the share of ε₂ that the cap keeps, are the whole glass's. A nearly gapless cell's index can be a fifth from the others'. In plain r²SCAN this cell's gap is 1.01 eV at Γ, but 0.91 eV on the spectrum's mesh, so a gap at Γ overstates its band gap.", "check_against_measurements": {"summary": "Against measurements on chalcogenide films and glasses, this method's mean error, and its root-mean-square error in a change, were: density 3% low and 4% (32 cases, and 1 with no value); Young's modulus 14% low and 20% (32 cases); index 7% high and 11% (18 cases); dielectric constant κ 4% high and 24% (8 cases, and 2 with no value); Tauc gap 22% low and 29% (27 cases). Over amorphous materials of all sorts, they were 1% high and 2% for 50 bond lengths, and 1% high and 13% for 53 coordination numbers. Between like materials the Tauc gap did no better than predicting no change. There were too few cases to judge dielectric constant κ. No formation energy or thermal conductivity was compared. The check didn't have the cap on the spectrum, or our DFT code's relaxation, spectra and levels, so the errors with those are untested.", "properties": {"density": {"bar": "met", "least_change_taken_as_resolved": "10%"}, "Young's modulus": {"bar": "missed, with an error in a change of 20%, against a bar of 13% and 44% for predicting no change", "least_change_taken_as_resolved": "22%"}, "refractive index": {"bar": "missed, with an error in a change of 11%, against a bar of 3.5% and 22% for predicting no change", "least_change_taken_as_resolved": "13%"}, "mean bond length": {"bar": "missed, with an error in a change of 2.7% among films, against a bar of 2% and 22% for predicting no change", "least_change_taken_as_resolved": "4%"}, "mean coordination number": {"bar": "missed, with an error in a change of 13% (15% among films), against a bar of 10% and 69% for predicting no change", "least_change_taken_as_resolved": "17%"}}, "failed": {"Tauc gap, between like materials": "an error in a change of 29%, against a bar of 9% and 24% for predicting no change"}}, "atoms_in_the_cell": {"As": 38, "Se": 60}, "density_g_per_cm3": 4.414, "youngs_modulus_gpa": null, "mean_coordination": 2.388, "mean_bond_length_angstrom": 2.42, "formation_energy_ev_per_atom": -0.021, "static_dielectric_constant": null, "refractive_index": 2.868, "tauc_gap_ev": 1.514, "bulk_modulus_gpa": null, "shear_modulus_gpa": null, "electronic_dielectric_constant": null, "hse06_gap_between_levels_at_gamma_ev": 1.375, "failures": [], "structure_from_the_learned_potential": {"cubic_cell_side_angstrom": 14.133, "positions_angstrom": {"As": [[3.617, 5.269, 11.008], [9.454, 12.023, 13.776], [4.239, 9.175, 4.244], [11.144, 8.11, 1.911], [8.379, 12.024, 8.906], [4.092, 11.926, 9.467], [13.206, 7.256, 12.421], [1.994, 2.008, 0.182], [0.28, 3.561, 5.931], [9.958, 1.649, 7.78], [6.517, 6.2, 6.11], [2.797, 5.633, 5.642], [1.578, 11.302, 0.629], [13.383, 7.169, 2.496], [11.063, 4.683, 12.092], [10.837, 0.351, 3.225], [6.2, 12.497, 6.064], [10.039, 6.513, 4.707], [4.98, 10.02, 1.056], [5.052, 4.091, 13.645], [10.786, 6.516, 9.552], [13.152, 1.558, 1.268], [7.724, 13.037, 2.893], [13.265, 3.997, 0.854], [13.5, 0.1, 5.409], [3.478, 2.509, 7.344], [11.77, 8.883, 9.253], [6.141, 10.846, 11.83], [13.12, 14.049, 9.153], [12.526, 12.529, 12.548], [3.633, 8.591, 10.91], [4.483, 0.068, 12.261], [6.912, 2.847, 4.654], [7.37, 7.036, 10.903], [0.984, 10.605, 3.925], [5.693, 1.323, 1.71], [8.266, 4.448, 12.897], [9.166, 4.052, 7.464]], "Se": [[10.864, 6.918, 13.007], [8.872, 1.208, 9.915], [9.565, 11.683, 2.047], [1.112, 2.39, 7.876], [7.865, 2.086, 13.402], [11.783, 12.349, 10.254], [3.316, 5.702, 13.366], [0.521, 5.878, 6.489], [12.45, 12.79, 3.803], [9.636, 6.317, 2.328], [4.884, 8.001, 6.272], [2.903, 9.37, 0.009], [12.939, 4.859, 3.054], [3.242, 14.105, 0.185], [13.839, 10.379, 1.894], [11.948, 2.083, 9.074], [4.342, 3.338, 1.673], [14.015, 1.301, 13.157], [10.719, 9.394, 7.155], [6.805, 5.555, 0.269], [6.816, 2.434, 6.927], [3.877, 4.846, 7.665], [12.636, 8.872, 5.861], [7.123, 4.576, 10.803], [5.336, 8.04, 2.414], [2.534, 3.081, 11.0], [1.172, 1.273, 2.323], [11.321, 10.545, 13.33], [6.162, 12.761, 13.302], [13.43, 5.032, 11.553], [4.183, 2.079, 9.665], [9.439, 4.151, 5.063], [7.034, 13.969, 9.383], [12.366, 13.003, 7.141], [10.826, 14.0, 13.436], [8.066, 7.785, 5.209], [8.622, 7.378, 8.881], [1.946, 6.908, 10.386], [8.383, 10.732, 10.967], [6.593, 9.205, 13.526], [2.754, 9.952, 9.139], [6.737, 10.762, 7.699], [8.006, 2.23, 1.638], [11.391, 5.316, 7.629], [3.825, 11.944, 5.91], [5.677, 4.994, 4.199], [11.054, 3.479, 0.1], [6.875, 11.179, 4.182], [2.671, 11.879, 2.715], [1.964, 8.378, 4.07], [11.981, 1.886, 4.757], [5.211, 1.041, 4.016], [2.808, 12.74, 11.322], [8.934, 14.107, 4.686], [2.286, 3.496, 4.601], [13.844, 8.53, 8.325], [5.519, 7.762, 9.553], [2.977, 13.187, 7.707], [0.339, 7.104, 0.358], [11.061, 9.432, 3.94]]}}, "structure_relaxed_by_dft": {"cubic_cell_side_angstrom": 14.184, "positions_angstrom": {"As": [[3.372, 5.098, 10.963], [9.607, 11.846, 14.026], [4.38, 9.172, 4.13], [11.011, 8.041, 1.895], [8.404, 12.013, 9.009], [4.199, 11.802, 9.493], [13.119, 7.359, 12.274], [2.121, 1.876, 0.088], [14.174, 4.34, 5.736], [10.033, 1.483, 8.009], [6.56, 6.168, 6.117], [2.927, 5.868, 5.622], [1.478, 11.319, 0.72], [13.349, 7.1, 2.249], [10.998, 4.744, 11.905], [11.304, 0.035, 3.495], [6.339, 12.434, 6.105], [10.065, 6.374, 4.591], [5.078, 10.065, 1.046], [4.99, 4.064, 13.668], [10.67, 6.933, 9.353], [13.244, 1.488, 1.183], [8.055, 13.008, 2.958], [13.333, 3.883, 0.576], [13.938, 0.1, 5.735], [2.948, 2.591, 7.164], [11.469, 9.38, 9.512], [6.209, 10.89, 11.881], [13.409, 0.372, 9.601], [12.717, 12.781, 13.074], [3.584, 8.52, 10.959], [4.626, 0.005, 12.32], [7.009, 2.861, 4.57], [7.301, 7.038, 10.831], [1.026, 10.374, 3.943], [5.807, 1.315, 1.72], [8.212, 4.569, 12.953], [8.937, 3.711, 7.459]], "Se": [[10.818, 6.931, 12.956], [8.765, 1.097, 10.055], [9.927, 11.638, 2.263], [0.561, 2.763, 7.536], [7.893, 2.175, 13.424], [12.422, 12.636, 10.682], [3.199, 5.596, 13.334], [0.783, 6.412, 6.702], [12.735, 12.56, 4.482], [9.551, 6.178, 2.218], [5.012, 8.066, 6.228], [2.956, 9.504, 0.02], [12.812, 4.783, 2.719], [3.351, 14.02, 0.18], [13.83, 10.265, 1.973], [11.768, 2.266, 9.465], [4.303, 3.238, 1.652], [14.115, 1.238, 13.112], [10.742, 9.885, 7.27], [6.674, 5.547, 0.309], [6.877, 2.47, 6.926], [3.793, 4.77, 7.652], [12.505, 8.532, 6.449], [7.027, 4.612, 10.855], [5.598, 8.078, 2.379], [1.995, 3.104, 10.838], [1.222, 1.375, 2.254], [11.543, 10.576, 13.384], [6.36, 12.801, 13.337], [13.303, 5.192, 11.249], [3.404, 1.84, 9.449], [9.654, 3.942, 5.167], [6.955, 13.896, 9.439], [12.827, 13.317, 7.639], [10.663, 13.974, 13.597], [8.193, 7.696, 5.256], [8.413, 7.474, 8.733], [1.832, 6.903, 10.44], [8.458, 10.708, 11.046], [6.575, 9.177, 13.539], [2.704, 9.928, 9.213], [6.869, 10.688, 7.718], [8.093, 2.281, 1.591], [11.622, 6.3, 7.295], [3.972, 11.893, 5.905], [5.742, 4.979, 4.175], [11.186, 3.325, 13.838], [7.145, 11.173, 4.24], [2.508, 11.943, 2.812], [2.21, 8.256, 3.616], [12.385, 1.745, 4.901], [5.38, 1.031, 4.063], [3.018, 12.672, 11.392], [9.217, 14.163, 4.752], [1.974, 3.979, 4.417], [13.655, 8.969, 8.8], [5.366, 7.655, 9.535], [3.21, 13.173, 7.735], [0.245, 7.091, 0.123], [11.044, 9.065, 4.076]]}}, "structure_as_vasp_had_left_it": {"cubic_cell_side_angstrom": 14.201, "positions_angstrom": {"As": [[3.541, 5.23, 11.065], [9.53, 11.972, 13.879], [4.311, 9.23, 4.257], [11.116, 8.08, 1.908], [8.357, 12.055, 8.985], [4.238, 11.891, 9.536], [13.252, 7.343, 12.423], [2.051, 1.927, 0.154], [0.197, 3.733, 5.857], [9.99, 1.533, 7.842], [6.505, 6.214, 6.168], [2.875, 5.68, 5.556], [1.526, 11.482, 0.728], [13.449, 7.212, 2.426], [11.12, 4.732, 12.107], [10.923, 0.293, 3.285], [6.254, 12.455, 6.06], [10.035, 6.486, 4.738], [5.046, 10.088, 1.104], [5.092, 4.172, 13.786], [10.84, 6.638, 9.421], [13.241, 1.528, 1.261], [7.811, 13.048, 2.874], [13.418, 3.962, 0.781], [13.635, 0.133, 5.439], [3.335, 2.589, 7.358], [11.912, 9.113, 9.276], [6.146, 10.87, 11.935], [13.247, 0.051, 9.295], [12.645, 12.669, 12.734], [3.654, 8.595, 10.994], [4.641, 0.073, 12.321], [6.902, 2.863, 4.579], [7.419, 7.095, 10.94], [1.005, 10.713, 3.999], [5.741, 1.349, 1.709], [8.306, 4.615, 13.087], [8.942, 3.819, 7.449]], "Se": [[10.915, 6.953, 13.055], [8.803, 1.164, 9.951], [9.738, 11.769, 2.108], [0.969, 2.487, 7.81], [7.98, 2.205, 13.516], [11.991, 12.501, 10.391], [3.384, 5.795, 13.413], [0.572, 6.047, 6.363], [12.484, 12.794, 3.978], [9.697, 6.204, 2.355], [4.897, 8.037, 6.315], [2.979, 9.7, 14.109], [13.032, 4.893, 2.948], [3.347, 14.118, 0.157], [13.929, 10.388, 1.98], [11.878, 2.131, 9.205], [4.307, 3.322, 1.705], [14.099, 1.287, 13.201], [10.763, 9.446, 7.183], [6.821, 5.569, 0.493], [6.856, 2.469, 6.918], [3.81, 4.917, 7.686], [12.638, 8.857, 5.927], [7.048, 4.683, 11.034], [5.3, 8.029, 2.41], [2.359, 3.109, 11.03], [1.204, 1.195, 2.293], [11.466, 10.602, 13.384], [6.314, 12.814, 13.361], [13.456, 5.132, 11.507], [3.976, 2.085, 9.671], [9.419, 4.1, 5.079], [6.963, 13.98, 9.44], [12.582, 13.156, 7.274], [10.782, 14.016, 13.494], [8.086, 7.779, 5.254], [8.571, 7.293, 8.825], [1.91, 6.945, 10.503], [8.373, 10.704, 11.003], [6.597, 9.207, 13.634], [2.786, 9.987, 9.229], [6.8, 10.736, 7.704], [8.076, 2.267, 1.668], [11.542, 5.394, 7.68], [3.876, 11.901, 5.935], [5.654, 5.017, 4.234], [11.22, 3.447, 14.152], [7.038, 11.175, 4.193], [2.669, 12.02, 2.792], [2.009, 8.489, 4.145], [12.064, 1.871, 4.774], [5.254, 0.991, 4.019], [2.993, 12.816, 11.371], [8.967, 14.188, 4.684], [2.229, 3.562, 4.551], [13.912, 8.617, 8.311], [5.513, 7.764, 9.612], [3.214, 13.219, 7.768], [0.332, 7.196, 0.288], [10.951, 9.305, 3.978]]}}, "notes_on_the_results": {"why_null": "Values of youngs_modulus_gpa, bulk_modulus_gpa, shear_modulus_gpa, electronic_dielectric_constant and static_dielectric_constant that aren't known to be sound are left out."}, "run_times": ["melt and quench on a learned NEP in LAMMPS, and an anneal on PET-MAD-S 1.6, 6 runs (98 to 102 atoms): 662 to 705 s each on 4 vCPUs (Intel Xeon).", "r²SCAN+rVV10 relaxation in our DFT code, 6 runs (98 to 102 atoms): 206 to 463 s each on 8 vCPUs (Intel Xeon).", "r²SCAN optical spectrum and HSE06 levels in our DFT code, 6 runs (98 to 102 atoms): 139 to 333 s each on 16 vCPUs (AMD EPYC, Intel Xeon)."]}